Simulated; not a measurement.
{"formula": "ZnSiP2", "space_group": "I-42d", "property": "core-level shift in X-ray photoemission", "of": {"line": "Si 2p", "reference": "silicon, in space group 227"}, "method": {"name": "r²SCAN without spin–orbit coupling, with a core electron taken out of one atom in a supercell of 64 atoms, and the valence electrons relaxed (ΔSCF). Our own script subtracts the reference crystal's result", "program": "VASP 6.6.1, with our DFT code and pydefect 0.10.1 for a charged supercell's images", "known_error": "In our tests on 31 lines of mostly covalent crystals with a gap and no oxygen or halogen, it missed the measured shifts by 0.3 eV on average, usually too high, and by about 0.9 in diamond, AlN and ZnS, while in ionic oxides most shifts were about 1 eV too high."}, "notes": ["The hole leaves the supercell charged. The screening part includes a correction of +0.20 eV for its periodic images, with the electrons' permittivity of 9.5 to 9.6 that our DFT code gives in r²SCAN.", "Counted from the valence band's top, as the known error's measurements of such crystals are too, a shift tells as much of that top as of the atom's charge. Counted from the Fermi level, as most spectra are, the line would lie higher by up to that top's real distance from the conduction band. The top is r²SCAN's, whose error differs between kinds of state, so a small shift between two crystals with unlike tops may be the functional's.", "The reference is counted from its valence band's top, so the shift is higher than it would be from its Fermi level, by up to its gap. The reference's hole is corrected for its periodic images, and that is subtracted with it.", "A positive shift is a higher binding energy than the reference's. The initial-state part is from the level's depth in the ground state, and the screening part is positive where the hole is screened less well than in the reference. Satellites, vibrations and surfaces are left out.", "The level's depth is from the crystal's own cell, and the screening part from two runs of the supercell with the same settings, with the hole and without. There the hole's atom is a species of its own, and the others may have softer PAW files.", "The reference was calculated at its measured structure.", "The remaining notes are on the crystal's structure and ground state.", "The gap in r²SCAN is typically 20 to 30% too narrow, by our tests."], "values": {"binding_energy_from_the_valence_band_top_eV": 99.84, "binding_energy_shift_eV": 1.05, "initial_state_part_eV": 0.86, "screening_part_eV": 0.19, "counted_from": "the valence band's top", "reference_counted_from": "the valence band's top"}, "structure": {"cell": {"a": 5.378, "c": 10.466}, "sites": [["Zn", "4a", 0, 0, 0], ["Si", "4b", 0, 0, 0.5], ["P", "8d", 0.2668, 0.25, 0.125]], "relaxed_in": "r²SCAN", "starting_structure": "a calculated one from the Open Quantum Materials Database"}, "ground_state": {"method": "r²SCAN", "program": "our DFT code", "energy_above_hull_meV_per_atom": 0, "magnetic_order": "none"}, "run_times": {"this_property": ["Our DFT code, r²SCAN DFPT permittivity and Born charges with their ground state (8 atoms, 147 k-points, 147-point k-mesh for the density and further k-points of its own for the field's response): 14 s on 16 vCPUs (AMD EPYC).", "Our DFT code, r²SCAN DFPT permittivity and Born charges with their ground state (2 atoms, 9×9×9 k-mesh, 9×9×9 k-mesh for the density and further k-points of its own for the field's response): 3 s on 4 vCPUs (AMD EPYC).", "pydefect, image-charge correction, 2 runs: 1 to 2 s each on 4 vCPUs (AMD EPYC).", "Its runs, timed or not, include those on its reference."]}}